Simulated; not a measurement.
{"step": "CH3CH2OH* → CH3CH2O* + H*", "covered_by": "CH2CHCH2*, 3 in the cell, or 2.9 a nm²", "face": "Ir(111)", "about": "Part of a network of reactions for the thermal atomic layer deposition of Ir on itself. The slab was cut from the crystal at rev-vdW-DF2's lattice (a = 3.859 Å), and is 11.1 Å thick, with its lowest 67% of atoms held. In rev-vdW-DF2's tests of this slab with Cl, CO and an adatom, a finer k-mesh than the energies' moved an energy of adsorption by up to 0.02 eV (1.0%), a wider cell (where the site was the same) by 0.05 eV (2.3%), and more held layers by 0.06 eV (2.9%), where the percentages are of those energies' mean size.", "method": "Plane-wave PAW DFT in our DFT code. rev-vdW-DF2 made the structures and vibrations, from starts that learned potentials proposed, and r²SCAN+rVV10, optB88-vdW and RPBE are single points on those structures. optB88-vdW is close kin to rev-vdW-DF2, so their agreement shows little. RPBE has no dispersion, so it binds large fragments too weakly, to the slab and to each other. A star marks what is adsorbed. Energies are electronic, with no zero-point energy unless they say so. PET-MAD ran with D3 dispersion. The slab is Ir96, with its lowest 64 atoms held, in a cell of 1.03 nm² by 27.5 Å, with a dipole correction. Its k-mesh is 2×2 shifted for structures and 3×3 shifted for energies, which are extrapolated from a Gaussian smearing of 0.2 eV. Each energy had a search for lower electronic states. rev-vdW-DF2's also tested for a magnet, and the other methods have spin only where it found one. In a bond or a structure the slab's atoms are marked (s) and the layer's (l), and z is from the slab's highest atom under the layer alone. Atoms count as bonded within 1.22 times the sum of their covalent radii plus 0.1 Å, and hollows of different stacking aren't told apart. Wavenumbers are with the slab held still, so by the reduced mass the stretch of a bond to one of its atoms is too low, by up to about half where that atom is much the lighter. The layer is held still too, so the stretch of a heavy atom's bond to one of its light atoms can be several times too low. The layer's copies are spectators, and whatever the equation names is added to them. Every structure has that same count, which stay whole on the slab but are arranged anew, and its energy is taken against the layer alone, as its own search arranged it, which needn't be the lowest way. What is added can squeeze the spectators into the rest of a small cell, which can cost more than on a wide face at this coverage. Only a metal atom that is added, bare or in a complex, may bond to spectators, and not if one of its ligands is their like. Any other bond to one counts as another species, and so as another step. Whether such a layer would form, or last at a process's temperature, isn't tested here. Each reactant and product is at its lowest found, in a cell of its own with the whole layer.", "the_layer_alone_in_rev-vdW-DF2": {"copies_by_their_bonds": {"C to 1 Ir (×3)": 3}}, "search": "The learned potential PET-MAD began 18 scans and 40 guesses with the bonds half made, tried tops in 64 further arrangements of the spectators, and refined the lowest. DFT tried 3 of its lowest paths, and a lower one may exist. Moves between sites, of the spectators too, are taken to be faster than the step.", "known_errors": ["Against 15 barriers of small molecules on Ru, Rh, Ir and NiAl, derived from measurements (three are those of functionals that match molecular beams, one of them RPBE), the mean absolute error was 0.41 eV (46% of the mean size) in rev-vdW-DF2, 0.50 (55%) in r²SCAN+rVV10, 0.35 (39%) in optB88-vdW and 0.16 (18%) in RPBE. On average rev-vdW-DF2 put the 7 from the gas 0.56 eV (77%) too low, the 5 splittings on the surface 0.29 eV (31%) too low and the 3 recombinations 0.28 eV (22%) too high. In rev-vdW-DF2, 29 differences between them of over 0.2 eV (0.87 on average) were 58% off, and 86% had the right sign. So rev-vdW-DF2 missed our pass mark (0.2 eV and 25%, with differences under 50% off and 85% right in sign). RPBE met it. Trends between faces are barely tested. No measured case had a halogen, a precursor or a large ligand, or was on Mo or a silicide.", "That check is of clean faces. Among spectators only two values were checked, water's binding among O on Ru and CO's barrier to burning among O on Rh (with 0.44 of a layer, against the measured 0.5), and the mean absolute error was 0.18 eV (20% of the mean size) in rev-vdW-DF2, 0.33 (37%) in r²SCAN+rVV10, 0.18 (21%) in optB88-vdW and 0.27 (30%) in RPBE. These are too few for a pass.", "A lower arrangement may exist. A fragment that is no step's reactant has seldom had such a start.", "Of 161 random states and tops on covered faces, a search twice as long from another seed found one lower by over 0.1 eV for 29 (18%), by 1.12 eV at most, and only a higher one for 25. It found one for 1 of the 2 that had none.", "In 14 random cases with no spin in the narrower cells, VASP's r²SCAN+rVV10 gave the saddles' heights over their two ends within 0.008 eV of this program's on average (1.0% of their mean size), and 0.04 eV at worst."], "outcome": "The top is a saddle that was converged on DFT's forces, with a negative curvature along its mode. DFT relaxations from its two sides gave the structures before and after it. Those could stop at 0.05 eV/Å, so either may be a shelf and no true minimum.", "top_above_the_reactants_eV": {"covered": {"rev-vdW-DF2": 0.63, "r²SCAN+rVV10": 0.61, "optB88-vdW": 0.72, "RPBE": 1.17, "range": "0.56 eV, 72% of their mean size (0.11 eV without RPBE)"}, "clean": {"rev-vdW-DF2": 0.71, "r²SCAN+rVV10": 0.77, "optB88-vdW": 0.75, "RPBE": 0.74}}, "top_above_the_free_molecule_eV": {"covered": {"rev-vdW-DF2": 0.06, "r²SCAN+rVV10": -0.04, "optB88-vdW": 0.08, "RPBE": 1.54, "range": "1.58 eV, 367% of their mean size (0.12 eV without RPBE)", "signs": "differ"}, "clean": {"rev-vdW-DF2": -0.08, "r²SCAN+rVV10": -0.23, "optB88-vdW": -0.08, "RPBE": 0.78}}, "top_above_the_products_eV": {"covered": {"rev-vdW-DF2": 0.68, "r²SCAN+rVV10": 0.76, "optB88-vdW": 0.64, "RPBE": 0.5, "range": "0.26 eV, 40% of their mean size (0.12 eV without RPBE)"}, "clean": {"rev-vdW-DF2": 0.61, "r²SCAN+rVV10": 0.75, "optB88-vdW": 0.64, "RPBE": 0.44}}, "reaction_energy_eV": {"covered": {"rev-vdW-DF2": -0.05, "r²SCAN+rVV10": -0.15, "optB88-vdW": 0.07, "RPBE": 0.67, "range": "0.82 eV, 349% of their mean size (0.22 eV without RPBE)", "signs": "differ"}, "clean": {"rev-vdW-DF2": 0.1, "r²SCAN+rVV10": 0.02, "optB88-vdW": 0.11, "RPBE": 0.3}}, "rise_of_the_top_from_the_clean_face_eV": {"rev-vdW-DF2": 0.14, "r²SCAN+rVV10": 0.18, "optB88-vdW": 0.16, "RPBE": 0.76, "range": "0.62 eV, 200% of their mean size (0.04 eV without RPBE)", "signs": "agree"}, "rates": {"about": "By transition-state theory, at kT/h over the highest in free energy of the top and the two sides, with no tunnelling, diffusion or count of equivalent paths. Where two fragments meet, a constant is per site, and is to be multiplied by both coverages. The adsorbate's atoms vibrate harmonically on a rigid slab, with imaginary modes and those under 50 cm⁻¹ raised to that, which understates the entropy of what is loosely bound. They leave out the layer's own vibrations and the entropy of its arrangements.", "°C": [200, 300, 400], "forward": {"rev-vdW-DF2_zero_point_change_to_the_top_eV": -0.18, "rev-vdW-DF2_prefactor_over_the_top_at_300_°C_per_s": "2.7e+11", "log10_rate_constant_per_s": {"rev-vdW-DF2": [6.7, 7.5, 8.1], "r²SCAN+rVV10": [6.8, 7.7, 8.2], "optB88-vdW": [5.7, 6.7, 7.5], "RPBE": [0.9, 2.7, 4.0], "range": [5.9, 5.0, 4.2], "range_without_RPBE": [1.1, 1.0, 0.7]}}, "backward": {"rev-vdW-DF2_zero_point_change_to_the_top_eV": -0.07, "rev-vdW-DF2_prefactor_over_the_top_at_300_°C_per_s": "6.8e+12", "log10_rate_constant_per_s": {"rev-vdW-DF2": [6.3, 7.5, 8.3], "r²SCAN+rVV10": [5.4, 6.8, 7.7], "optB88-vdW": [6.7, 7.8, 8.6], "RPBE": [8.2, 9.1, 9.7], "range": [2.8, 2.3, 2.0], "range_without_RPBE": [1.3, 1.0, 0.9]}}, "from_the_gas": {"about": "Of an ideal gas that is trapped at every collision, and then either leaves or takes this step, on 15 sites a nm². It assumes a free way to where the path begins, which may be a ready hole in the layer, so the real chance may be orders of magnitude lower.", "collisions_per_site_and_s_at_10_Pa": [12000.0, 11000.0, 10000.0], "log10_chance_per_collision_if_the_way_in_is_free": {"rev-vdW-DF2": [-3.6, -3.7, -3.7], "r²SCAN+rVV10": [-2.6, -2.8, -3.0], "optB88-vdW": [-3.9, -3.9, -3.9], "RPBE": [-19.4, -16.7, -14.8], "range": [16.8, 13.9, 11.8], "range_without_RPBE": [1.3, 1.1, 0.9]}}}, "in_rev-vdW-DF2": {"apart": {"CH3CH2OH*": "no bond to the slab", "CH3CH2O*": "O to 1 Ir", "H*": "H to 1 Ir"}, "along_the_path": {"before": {"eV_against_the_top_on_the_structures_mesh": -0.56, "parting_O8–H9_Å": 0.99, "bonded": "no bond to the slab"}, "top": {"eV_against_the_top_on_the_structures_mesh": 0.0, "parting_O8–H9_Å": 1.43, "bonded": "O to 1 Ir; H to 1 Ir"}, "after": {"eV_against_the_top_on_the_structures_mesh": -0.49, "parting_O8–H9_Å": 2.75, "bonded": "O to 1 Ir; H to 1 Ir"}}, "at_the_top": {"bonds_to_the_slab_Å": {"O8–Ir(s)": [2.15], "H9–Ir(s)": [1.75]}, "own_bonds_Å": {"C1–H2": 1.1, "C1–H3": 1.1, "C1–H4": 1.11, "C1–C5": 1.52, "C5–H6": 1.11, "C5–H7": 1.12, "C5–O8": 1.42}, "bader_charge_e": -0.23, "bader_charges_e": {"C1": 0.01, "H2": -0.01, "H3": 0.0, "H4": 0.01, "C5": 0.49, "H6": 0.0, "H7": -0.0, "O8": -0.94, "H9": 0.2}, "work_function_eV": {"the_layer_alone": 4.14, "with_it": 4.27}, "wavenumbers_cm-1": "930i 72 103 133 194 231 282 371 443 749 776 862 1009 1071 1105 1128 1246 1323 1342 1395 1411 1428 2651 2857 2900 2963 3000", "to_the_nearest_spectators_Å": ["H9–H(l) 2.49", "O8–H(l) 2.71", "H4–H(l) 2.73"], "structure_Å": "C1 0.00 0.00 3.15; H2 0.81 0.38 3.79; H3 -0.95 0.04 3.71; H4 -0.09 0.67 2.27; C5 0.31 -1.42 2.71; H6 0.45 -2.08 3.58; H7 1.28 -1.43 2.13; O8 -0.72 -1.99 1.92; H9 -0.14 -3.13 1.27; Ir(s) -0.91 -1.46 -0.15; Ir(s) 0.45 -3.84 -0.21; H(l) -1.15 -5.14 2.32; H(l) -2.86 -0.35 2.18; H(l) -1.06 3.21 2.53"}}, "notes": ["CH3CH2OH* is bound differently on the clean face (O to 1 Ir), so the two faces' values are of unlike states.", "In RPBE the reactant lies above the free molecule at this structure, so barriers and rates from that state mean little there."], "doubts": ["The barrier to getting through the layer from the gas has no estimate here, and may be what limits this step."], "run_times": ["a search for a fragment's layers with the learned potential PET-MAD (152 atoms): 3,305 s on 16 vCPUs (AMD EPYC).", "anneals by molecular dynamics, and relaxations with a learned potential, and not DFT (120 atoms): 92 s on one shared H100.", "relaxations with a learned potential, and not DFT (120 atoms): 2 s on one shared H100.", "rev-vdW-DF2 relaxation of a slab in our DFT code, 5 runs (120 atoms): 122 to 184 s each on 16 vCPUs (AMD EPYC, Intel Xeon).", "rev-vdW-DF2 single point on a slab in our DFT code, with a search for lower electronic states, 4 runs (120 to 129 atoms): 62 to 636 s each on 16 vCPUs (AMD EPYC).", "a search for a fragment's poses with the learned potential PET-MAD (105 atoms): 680 s on 16 vCPUs (AMD EPYC).", "a search for a step's saddles with the learned potential PET-MAD, 2 runs (105 to 129 atoms): 689 to 2,207 s each on 16 vCPUs (AMD EPYC, Intel Xeon).", "a search for a fragment's poses among spectators with the learned potential PET-MAD (129 atoms): 581 s on 16 vCPUs (Intel Xeon).", "rev-vdW-DF2 search for a saddle and its ends in our DFT code, with the learned potential PET-MAD choosing the steps (129 atoms): 2,967 s on 16 vCPUs (Intel Xeon).", "r²SCAN+rVV10 single point on a slab in our DFT code, with a search for lower electronic states, 2 runs (120 to 129 atoms): 258 to 332 s each on 16 vCPUs (AMD EPYC).", "optB88-vdW single point on a slab in our DFT code, with a search for lower electronic states, 2 runs (120 to 129 atoms): 81 to 93 s each on 16 vCPUs (AMD EPYC).", "RPBE single point on a slab in our DFT code, with a search for lower electronic states, 2 runs (120 to 129 atoms): 59 to 95 s each on 16 vCPUs (AMD EPYC).", "rev-vdW-DF2 force constants of an adsorbate by finite differences in our DFT code, 2 runs (129 atoms): 650 to 690 s each on 16 vCPUs (AMD EPYC)."]}